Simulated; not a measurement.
{"material": "amorphous SiO₂/largely crystalline HfO₂ with an oxide layer of 75% Y and 25% Ge", "family": "dipole layers between amorphous silica and largely crystalline hafnia", "design": {"dopant": "Y", "codopant": "Ge", "share": 25}, "added_cations_1e14_per_cm2": {"Ge": 1.81, "Y": 5.44}, "method": "Learned potentials made this structure. NEP89 quenched the two films, and PET-MAD relaxed them, and then, with every mass set to 25 u, melted the middle of the stack at 5000 K, held it at 3200 K for 4.5 ps, cooled it to 1400 K in 9 ps and then to 100 K, and relaxed it. r²SCAN at 500 eV (PAW, Γ point, dipole correction) then relaxed it for up to 12 steps, towards 0.12 eV/Å. Atoms tagged 0 stayed where the potentials put them, and those tagged 2 moved as one body. The undoped stacks' and crystalline oxides' values were calculated beforehand in the DFT code, with the same PAW files. A threshold shift is the vacuum step of a blank, which is the same stack with a layer of HfO₂, less this stack's.", "check_against_measurements": "This method missed its check: for six elements, differences between mean shifts were 0.32 V off, where 0.25 was allowed and predicting no change gives 0.44. That supports a large change's direction, and not its size. The other quantities are unchecked. No measured shift was compared for Ge. Measured with Y alone, in other stacks: −0.14 V for 0.1 nm of its oxide, and −0.22 V for 0.7 nm (Zheng et al., IEEE Transactions on Electron Devices, 2022).", "limits": "There is no silicon channel, gate metal or fixed charge, and the layer was put at the interface by hand. The potentials have no explicit long-range electrostatics. PET-MAD's energies favour large dipoles more than r²SCAN's do, so it probably exaggerates differences between layers. The slab's free faces can set its gap. The melt's height is fixed by an assumed volume for each oxide, which the added thickness mostly repeats.", "note": "This is one small glass. Its step scatters from glass to glass by 0.6 to 1.2 V, depending on the layer, so only the mean of many is a prediction. A state's shares are as the DFT code divides it among the atoms, and another division would give other shares.", "zero_of_the_shifts": "The blank only adds HfO₂ to HfO₂, which should shift nothing, yet its vacuum step lies 0.26 ± 0.05 V from that of the stack with no layer, for an unknown cause. So the zero of these shifts is unsure by about that much, and those from the blank were mostly more negative than the measured ones.", "threshold_shift_of_all_cells_V": {"mean": -0.322, "standard_error": 0.075, "cells": 128, "mean_from_the_stack_with_no_layer": -0.057}, "r2SCAN": {"vacuum_step_hafnia_less_silica_eV": -1.252, "slab_gap_eV": 4.254, "highest_filled_state_shares": {"O": 0.95, "Si": 0.0, "Hf": 0.03, "Y": 0.01, "Ge": 0.0}, "lowest_empty_state_shares": {"O": 0.44, "Si": 0.0, "Hf": 0.53, "Y": 0.01, "Ge": 0.01}, "threshold_shift_V": -0.45, "largest_force_left_eV_per_angstrom": 0.054, "dopants": {"Ge": {"effective_coordination_number": 4.4, "oxygen_bond_angstrom": 1.811, "share_of_its_oxygens_on_Si": 0.22, "share_of_its_oxygens_on_Hf": 0.44}, "Y": {"effective_coordination_number": 5.36, "oxygen_bond_angstrom": 2.294, "share_of_its_oxygens_on_Si": 0.35, "share_of_its_oxygens_on_Hf": 0.57}}, "Si_O_Si_bridges": 43, "oxygens_on_one_Si": 10, "O_O_bonds": 0}, "structure_from_the_learned_potentials": {"cell_angstrom": [10.5, 10.5, 29.0], "elements": "O O O O O Si Si Si Si O Si Si O O O O O O O O Si Si O O Si Si O O O O Si O O Si Si O O Si O O Si Si Si Si O Si O O O O O O Si Si O O O Si O O O O O Si O O O O O Si O O Hf O Hf Hf Hf Hf O O O O O O O O O O O Hf O O O O O O O O O O O O O O Hf Hf Hf O O O O O Hf Hf Hf O O O O O Hf Hf Hf Hf Hf Hf O Hf O Hf Hf O O O O O Hf Hf O O Hf O O O O Y Ge Y Y O Y O Y O Y O Ge O O O O O O O O", "tags": "011010011110010011100101011000111100001111111011100001110000000000111001221111211121211221222121121212211212212121211212122122221122111121222112111111111111111111111", "positions_angstrom": [[1.5, 6.109, 8.517], [0.446, 1.043, 11.723], [9.69, 9.43, 11.87], [9.453, 1.032, 5.19], [8.246, 5.441, 14.241], [4.208, 8.184, 6.195], [9.647, 2.476, 5.985], [9.485, 5.846, 13.288], [10.233, 7.979, 11.467], [1.228, 7.527, 11.897], [7.06, 4.635, 9.423], [3.072, 6.487, 8.384], [7.533, 4.379, 7.886], [3.575, 8.382, 13.04], [8.498, 3.562, 5.572], [2.8, 2.696, 7.509], [2.088, 1.455, 9.732], [0.368, 3.266, 10.339], [4.247, 9.861, 10.885], [9.347, 2.106, 7.548], [7.524, 4.675, 6.3], [9.726, 4.343, 10.694], [7.769, 8.031, 7.629], [3.466, 3.391, 14.499], [6.704, 9.218, 7.659], [0.058, 6.745, 8.846], [9.149, 7.031, 12.22], [3.265, 4.152, 5.425], [8.193, 6.123, 5.915], [9.105, 8.671, 5.389], [1.375, 2.172, 11.0], [2.948, 0.764, 14.104], [9.17, 0.559, 9.739], [5.7, 2.711, 11.133], [9.963, 10.041, 5.701], [0.976, 9.902, 5.182], [5.645, 8.907, 6.474], [2.952, 1.328, 8.374], [4.22, 2.034, 10.945], [2.226, 2.735, 12.242], [4.791, 8.971, 12.132], [5.544, 7.364, 9.895], [9.463, 0.448, 11.338], [2.513, 2.276, 13.807], [9.814, 5.549, 9.611], [2.338, 2.895, 5.952], [6.017, 3.106, 12.651], [3.999, 6.802, 9.713], [8.174, 3.949, 10.42], [3.351, 7.867, 7.548], [0.69, 3.065, 5.82], [9.98, 10.101, 7.324], [4.397, 5.188, 6.063], [4.848, 0.696, 10.23], [5.914, 8.743, 9.052], [6.657, 6.202, 9.606], [5.934, 4.643, 5.86], [2.359, 10.478, 5.797], [3.961, 5.355, 7.631], [3.424, 9.337, 5.375], [2.252, 0.192, 7.429], [2.692, 1.472, 5.202], [4.458, 0.77, 8.637], [8.807, 7.499, 6.522], [10.143, 7.243, 7.385], [4.354, 6.725, 5.448], [10.347, 7.991, 9.848], [6.378, 1.211, 10.632], [5.768, 3.804, 9.934], [9.003, 0.622, 8.105], [7.481, 0.161, 7.675], [5.64, 7.746, 11.478], [3.958, 5.042, 23.389], [5.108, 3.29, 23.814], [7.738, 8.535, 19.647], [7.54, 10.287, 16.607], [0.038, 8.136, 15.973], [0.287, 10.428, 18.353], [10.358, 3.3, 23.818], [1.379, 0.0, 20.079], [6.357, 8.777, 18.13], [1.625, 1.608, 18.032], [2.666, 3.298, 23.765], [0.207, 6.27, 14.294], [5.429, 5.042, 22.0], [1.808, 6.745, 16.536], [6.595, 6.85, 20.161], [5.428, 8.543, 21.998], [10.355, 10.299, 23.813], [4.53, 8.728, 18.875], [7.913, 10.298, 23.763], [7.955, 8.547, 21.806], [5.429, 1.545, 21.995], [3.926, 4.955, 16.514], [2.664, 10.295, 23.76], [9.67, 1.696, 19.058], [6.978, 3.331, 20.046], [2.708, 1.55, 21.806], [0.339, 10.289, 16.32], [2.706, 8.549, 21.801], [8.726, 9.977, 18.507], [5.106, 10.294, 23.81], [5.103, 6.792, 23.813], [3.982, 3.275, 19.196], [8.37, 4.818, 16.154], [1.294, 10.3, 22.288], [2.829, 1.505, 19.695], [7.957, 5.046, 21.808], [10.354, 6.796, 23.814], [5.863, 0.089, 15.644], [7.912, 6.8, 23.764], [0.437, 8.409, 18.028], [6.547, 3.294, 22.288], [7.761, 1.461, 19.597], [1.297, 3.3, 22.29], [4.13, 0.072, 19.345], [9.082, 7.039, 19.551], [7.958, 1.549, 21.807], [6.82, 10.296, 20.258], [7.916, 3.298, 23.765], [2.856, 4.962, 19.656], [3.956, 8.543, 23.386], [9.206, 8.547, 23.391], [7.881, 5.252, 19.713], [6.543, 6.794, 22.289], [9.21, 5.046, 23.392], [2.662, 6.799, 23.756], [3.962, 1.544, 23.389], [1.489, 6.484, 20.123], [0.31, 3.186, 18.332], [6.545, 10.295, 22.288], [0.178, 8.549, 22.001], [3.596, 8.735, 17.193], [6.887, 1.569, 17.836], [1.416, 8.649, 14.504], [1.601, 4.767, 18.045], [9.21, 1.549, 23.392], [0.27, 6.451, 18.534], [0.18, 1.553, 22.002], [2.707, 5.044, 21.804], [1.292, 6.798, 22.285], [6.52, 3.889, 15.632], [8.364, 1.078, 15.29], [0.178, 5.048, 21.999], [4.649, 7.196, 15.434], [6.742, 1.236, 13.747], [3.6, 6.774, 16.811], [1.678, 4.69, 15.427], [4.047, 9.541, 15.008], [9.943, 3.644, 16.533], [10.326, 0.764, 14.414], [9.926, 4.629, 12.281], [4.94, 5.012, 14.474], [9.58, 6.378, 16.789], [5.626, 3.463, 17.6], [7.184, 5.008, 17.851], [2.067, 7.397, 13.423], [2.787, 5.872, 13.846], [3.9, 6.605, 18.672], [8.563, 1.077, 12.517], [8.689, 8.854, 15.737], [9.698, 4.644, 19.184], [1.05, 2.564, 14.552], [1.538, 3.295, 20.167], [5.592, 9.898, 13.165]]}, "structure_after_r2SCAN": {"cell_angstrom": [10.5, 10.5, 29.0], "elements": "O O O O O Si Si Si Si O Si Si O O O O O O O O Si Si O O Si Si O O O O Si O O Si Si O O Si O O Si Si Si Si O Si O O O O O O Si Si O O O Si O O O O O Si O O O O O Si O O Hf O Hf Hf Hf Hf O O O O O O O O O O O Hf O O O O O O O O O O O O O O Hf Hf Hf O O O O O Hf Hf Hf O O O O O Hf Hf Hf Hf Hf Hf O Hf O Hf Hf O O O O O Hf Hf O O Hf O O O O Y Ge Y Y O Y O Y O Y O Ge O O O O O O O O", "tags": "011010011110010011100101011000111100001111111011100001110000000000111001221111211121211221222121121212211212212121211212122122221122111121222112111111111111111111111", "positions_angstrom": [[1.5, 6.109, 8.517], [0.375, 1.193, 11.716], [9.698, 9.53, 11.83], [9.453, 1.032, 5.19], [8.251, 5.584, 14.076], [4.208, 8.184, 6.195], [9.647, 2.476, 5.985], [9.503, 5.98, 13.148], [10.25, 8.102, 11.371], [1.24, 7.661, 11.798], [7.049, 4.678, 9.402], [3.072, 6.487, 8.384], [7.533, 4.379, 7.886], [3.578, 8.441, 12.948], [8.498, 3.562, 5.572], [2.8, 2.696, 7.509], [2.043, 1.454, 9.707], [0.331, 3.326, 10.224], [4.267, 9.894, 10.849], [9.347, 2.106, 7.548], [7.524, 4.675, 6.3], [9.715, 4.409, 10.637], [7.769, 8.031, 7.629], [3.473, 3.522, 14.361], [6.704, 9.218, 7.659], [0.079, 6.8, 8.84], [9.152, 7.12, 12.048], [3.265, 4.152, 5.425], [8.193, 6.123, 5.915], [9.105, 8.671, 5.389], [1.333, 2.252, 10.924], [3.031, 0.914, 13.916], [9.142, 0.607, 9.728], [5.639, 2.8, 11.075], [9.963, 10.041, 5.701], [0.976, 9.902, 5.182], [5.645, 8.907, 6.474], [2.952, 1.328, 8.374], [4.179, 2.09, 10.886], [2.202, 2.876, 12.116], [4.823, 9.003, 12.086], [5.541, 7.384, 9.874], [9.419, 0.539, 11.324], [2.527, 2.406, 13.669], [9.781, 5.642, 9.597], [2.338, 2.895, 5.952], [5.932, 3.253, 12.576], [4.001, 6.807, 9.712], [8.156, 4.017, 10.417], [3.351, 7.867, 7.548], [0.69, 3.065, 5.82], [9.98, 10.101, 7.324], [4.397, 5.188, 6.063], [4.846, 0.744, 10.226], [5.91, 8.761, 9.042], [6.658, 6.242, 9.561], [5.934, 4.643, 5.86], [2.359, 10.478, 5.797], [3.961, 5.355, 7.631], [3.424, 9.337, 5.375], [2.252, 0.192, 7.429], [2.692, 1.472, 5.202], [4.458, 0.77, 8.637], [8.807, 7.499, 6.522], [10.143, 7.243, 7.385], [4.354, 6.725, 5.448], [10.386, 8.108, 9.758], [6.354, 1.299, 10.64], [5.734, 3.862, 9.863], [9.003, 0.622, 8.105], [7.481, 0.161, 7.675], [5.662, 7.763, 11.454], [3.927, 5.208, 23.157], [5.077, 3.458, 23.581], [7.723, 8.694, 19.429], [7.448, 10.413, 16.461], [-0.014, 8.306, 15.765], [0.254, 10.588, 18.136], [10.327, 3.467, 23.585], [1.329, 0.163, 19.866], [6.343, 8.932, 17.908], [1.596, 1.759, 17.812], [2.635, 3.465, 23.532], [0.214, 6.473, 14.133], [5.397, 5.209, 21.768], [1.788, 6.883, 16.406], [6.547, 7.035, 19.93], [5.396, 8.71, 21.765], [10.323, 10.466, 23.58], [4.533, 8.848, 18.716], [7.881, 10.465, 23.531], [7.923, 8.714, 21.574], [5.398, 1.712, 21.762], [3.895, 5.079, 16.368], [2.632, 10.462, 23.528], [9.627, 1.84, 18.851], [6.939, 3.496, 19.824], [2.676, 1.717, 21.573], [0.301, 10.467, 16.116], [2.674, 8.716, 21.568], [8.691, 10.144, 18.308], [5.074, 10.461, 23.578], [5.072, 6.959, 23.58], [3.938, 3.407, 18.994], [8.334, 4.949, 15.972], [1.262, 10.467, 22.055], [2.797, 1.652, 19.469], [7.925, 5.213, 21.576], [10.323, 6.963, 23.581], [5.761, 0.242, 15.531], [7.88, 6.967, 23.531], [0.365, 8.573, 17.811], [6.515, 3.461, 22.056], [7.718, 1.617, 19.389], [1.265, 3.467, 22.057], [4.071, 0.19, 19.151], [9.043, 7.19, 19.313], [7.927, 1.716, 21.574], [6.767, 10.45, 20.03], [7.884, 3.464, 23.532], [2.814, 5.094, 19.436], [3.924, 8.71, 23.154], [9.175, 8.714, 23.159], [7.843, 5.425, 19.484], [6.511, 6.961, 22.056], [9.178, 5.213, 23.16], [2.63, 6.966, 23.524], [3.93, 1.711, 23.156], [1.451, 6.63, 19.89], [0.259, 3.326, 18.13], [6.513, 10.462, 22.055], [0.146, 8.716, 21.769], [3.579, 8.855, 17.054], [6.819, 1.716, 17.657], [1.493, 8.776, 14.422], [1.562, 4.884, 17.819], [9.178, 1.716, 23.16], [0.249, 6.602, 18.297], [0.148, 1.72, 21.769], [2.676, 5.211, 21.571], [1.26, 6.965, 22.052], [6.495, 4.009, 15.442], [8.235, 1.272, 15.196], [0.146, 5.215, 21.767], [4.649, 7.303, 15.297], [6.62, 1.362, 13.672], [3.583, 6.902, 16.66], [1.705, 4.802, 15.305], [3.968, 9.658, 14.883], [9.889, 3.751, 16.32], [10.18, 1.037, 14.316], [9.973, 4.72, 12.21], [4.92, 5.152, 14.302], [9.549, 6.521, 16.566], [5.585, 3.604, 17.406], [7.132, 5.174, 17.641], [2.053, 7.496, 13.331], [2.768, 5.96, 13.71], [3.893, 6.726, 18.517], [8.499, 1.163, 12.483], [8.649, 9.045, 15.525], [9.646, 4.797, 18.948], [1.081, 2.697, 14.431], [1.484, 3.445, 19.947], [5.618, 9.936, 13.106]]}, "run_times": ["melt and quench of 2 cells with the learned potential PET-MAD, 64 runs (165 atoms): 2,286 to 6,324 s each on 4 vCPUs (AMD EPYC, Intel Xeon).", "r²SCAN relaxation, 128 runs (165 atoms): 93 to 1,275 s each on 16 vCPUs (AMD EPYC, Intel Xeon).", "HSE06 single point, 4 runs (165 atoms): 415 to 929 s each on 16 vCPUs (AMD EPYC, Intel Xeon)."]}